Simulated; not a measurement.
{"formula": "Ag4P2S7", "space_group": "C2/c", "property": "point defect", "of": {"defect": "S vacancy", "site": ["S", "8f", 0.0047, 0.3654, 0.5993]}, "method": {"name": "r²SCAN supercell at one k-point, searched from several starting structures in PBEsol, corrected for its size, and set against HSE06's band edges", "program": "VASP 6.6.1, with our DFT code for the band edges and the permittivity, and pydefect 0.10.1 for the correction", "known_error": "Seven anion vacancies' levels were 0.6 eV from measured ones on average; formation energies were 0.5 eV off for Schottky and Frenkel pairs, nearly all in halides, and a like calculation of neutral oxygen vacancies was 0.8 eV off."}, "notes": ["Charges from +2 to 0 were calculated, in a supercell of 78 atoms whose images lie 10.9 Å apart. There, at one mean-value k-point, away from Γ, VASP relaxed six defect structures with PBEsol, and then, with r²SCAN, the best at each charge that the defect held. A relaxation stops, often at its first step in the second functional, once it is predicted to gain under 4 meV more in the first or 8 meV in the second, and that gain is counted. One that runs out of steps may have up to 50 meV left. The size correction (after Kumagai and Oba) uses a static permittivity of 8.6 to 11.7 by axis. Of three sites it is on the one that is lowest at a charge of +2, by 0.10 and 0.24 eV in PBEsol. Its other charges were started only there, and on another site its levels may differ. Of the four sites that S has, only three were calculated.", "The remaining notes are on the crystal's structure and ground state.", "r²SCAN puts Cu's and Ag's filled d levels too high, so such a compound's gap is typically 0.6 to 1.1 eV too narrow, and can close."], "caution": "Some of these results are doubtful; see the notes after them.", "structure": {"cell": {"a": 10.881, "b": 6.547, "c": 16.333, "beta": 106.73}, "sites": [["Ag", "8f", 0.0394, 0.2153, 0.0538], ["Ag", "8f", 0.2421, 0.2084, 0.662], ["P", "8f", 0.1088, 0.1779, 0.8567], ["S", "4e", 0, -0.0024, 0.25], ["S", "8f", 0.0047, 0.3654, 0.5993], ["S", "8f", 0.1731, 0.064, 0.4359], ["S", "8f", 0.2439, 0.1786, 0.1766]], "relaxed_in": "r²SCAN", "starting_structure": "a measured one from the Crystallography Open Database"}, "values": {"host_band_gap_eV": 2.9, "stable_charges": [0], "further_charges_may_be_stable": true, "transition_levels": [], "formation_energy_with_fermi_level_at_valence_band_top_eV": {"0": 1.0}, "formation_energy_with_fermi_level_in_mid_gap_eV": 1.0, "growth_for_these_energies": {"favours_the_defect": "most", "chemical_potentials_from_elements_at_0_K_eV": {"S": -0.18}, "in_equilibrium_with": ["solid Ag₂PS₃ from the Materials Project"]}, "opposite_growth": {"chemical_potentials_from_elements_at_0_K_eV": {"S": 0.0}, "in_equilibrium_with": ["elemental S"], "adds_to_formation_energy_eV": 0.18}}, "ground_state": {"method": "r²SCAN", "program": "our DFT code", "energy_above_hull_meV_per_atom": 0, "magnetic_order": "none"}, "notes_on_the_results": {"notes": ["Aligned by the mean electrostatic potential, HSE06's valence-band top lies 0.48 eV below r²SCAN's, and its conduction-band bottom 0.23 eV above r²SCAN's, whose gap is 2.19 eV with the supercell's settings. Unless it is said below, a deep level stays put while those edges move, so its depth changes by that edge's shift.", "The defect seems to be neutral at every Fermi level, with no level in the gap.", "At a charge of 0, its nearest P (at first 2.01 Å away) moves about 0.35 Å inwards.", "No run was made at a negative charge, since the search stops where PBEsol shows no level of the defect's own for more electrons, so such a state isn't ruled out.", "A separate search, for the crystal's doping limits, found this defect lower, with a formation energy at the valence-band top of 2.66 eV at a charge of −1 and 4.58 eV at −2, though perhaps on another site. So a stable charge or a level may be missing or wrong here.", "HSE06 often makes so wide a gap too narrow, by a few tenths of an eV or, in the widest, by over 2 eV, so levels may lie further from one edge or both than is given, and one just inside the true gap may be missed. The edges' error also passes into the formation energies of charged states, and of those with a shallow or localised carrier."]}, "run_times": {"this_property": ["Our DFT code, r²SCAN single point (26 atoms, 15 k-points): 15 s on 4 vCPUs (AMD EPYC).", "Our DFT code, HSE06 single point with band energies (26 atoms, 15 k-points, bands at 2 k-points): 4.5 min on 16 vCPUs (AMD EPYC).", "Our DFT code, r²SCAN single point with band energies (26 atoms, 36 k-points, bands at 4 k-points): 11 s on 16 vCPUs (AMD EPYC).", "Our DFT code, r²SCAN DFPT Γ-point phonons, permittivity and Born charges with their ground state (26 atoms, 32 k-points, further k-points of its own for the field's response): 2.5 min on 16 vCPUs (AMD EPYC).", "pydefect, finite-size charge corrections, 5 runs: 3 s each on 4 vCPUs, summing to 15 s.", "Its runs, timed or not, include those on the perfect crystal, and any on an element, but not those behind its hull of competing phases."]}}